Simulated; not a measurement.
{"formula": "YTaO4", "space_group": "P2/c", "property": "relaxed structure and ground state", "method": {"name": "SCAN", "program": "VASP 6.6.1", "in_general": "The crystal is relaxed with density functional theory in VASP, a plane-wave PAW code, using SCAN, a meta-GGA functional, with spin. DFT starts from a learned potential's guess (PET-MAD or PET-OMat) where that lies near the starting structure, and from the starting structure too where the guess goes far. A few collinear magnetic orders are tried wherever a moment survives, and the relaxation keeps the starting symmetry unless such an order lowers it. All this is at 0 K, for perfectly ordered crystals, without zero-point energy, spin–orbit coupling, a Hubbard U or long-range dispersion forces. VASP gives the energies, forces and stresses, and our own optimiser moves the atoms and the cell, with the stress corrected for the finite cutoff."}, "values": {"volume_Å3_per_atom": 12.2, "density_g_per_cm3": 7.58, "formation_energy_eV_per_atom": -3.564, "band_gap_eV": 4.57, "least_direct_gap_eV": 4.98, "magnetic_order": "none"}, "structure": {"cell": {"a": 5.1, "b": 5.447, "c": 5.3, "beta": 96.29}, "sites": [["Y", "2e", 0, 0.2353, 0.25], ["Ta", "2f", 0.5, 0.6961, 0.25], ["O", "4g", 0.2519, 0.0836, 0.5992], ["O", "4g", 0.2677, 0.4373, 0.99]], "relaxed_in": "SCAN", "starting_structure": "a measured one from the Crystallography Open Database", "before_relaxation": {"space_group": "P2/c", "cell": {"a": 5.111, "b": 5.451, "c": 5.298, "beta": 96.45}, "sites": [["Y", "2e", 0, 0.2342, 0.25], ["Ta", "2f", 0.5, 0.6944, 0.25], ["O", "4g", 0.252, 0.084, 0.602], ["O", "4g", 0.268, 0.434, 0.989]]}}, "measured": ["Measured at an unlisted temperature: a = 5.111 Å, b = 5.451 Å, c = 5.298 Å and β = 96.45° (Brixner and Chen, Journal of the Electrochemical Society 130, 2435, 1983; COD 1535553). The relaxed volume is 0.2% smaller. In the measured cell, the relaxed fractional coordinates put every atom within 0.02 Å of its measured place."], "notes_on_the_results": {"notes": ["Relaxed YTaO₄: space group P2/c, 12 atoms in the primitive cell, 12.20 Å³ per atom, 7.58 g/cm³", "Neighbours: Y has 8 O at 2.29 to 2.51 Å. Ta has 6 O (2 at 1.86, 2 at 1.97 and 2 at 2.22 Å). O1 has 1 Ta at 1.86 Å and 2 Y at 2.29 and 2.35 Å. O2 has 2 Ta at 1.97 and 2.22 Å and 2 Y at 2.32 and 2.51 Å. The shortest Ta–Ta distance is 3.40 Å, Y–Ta 3.49 Å and Y–Y 3.69 Å.", "Formation energy: −3.564 eV per atom, from hcp Y (space group P6_3/mmc, ferromagnetic in SCAN, unlike the real metal), bcc Ta (space group Im-3m) and O₂ molecules.", "Magnetism: no moments survive from a start with parallel spins.", "Band gap (SCAN): 4.57 eV, indirect, from Γ to a point near k = (0.34, 0.5, 0.35). The least direct gap is 4.98 eV, at a point near k = (0.27, 0.29, 0.29). Here k is in the reciprocal axes of the conventional cell."]}, "run_times": {"this_calculation": ["VASP, SCAN single point, 2 runs (12 atoms): 3.5 min (36 k-points, spin-polarised, light settings) and 5.5 min (150 k-points) on 4 vCPUs (AMD EPYC).", "The learned potential PET-OMat, finite-difference Hessian to precondition DFT's relaxation (12 atoms): 10 s on 4 vCPUs (AMD EPYC).", "VASP, SCAN relaxation (12 atoms, 36 k-points, 3 steps): 2.3 min on 16 vCPUs (AMD EPYC).", "VASP, SCAN single point with band energies (12 atoms, 72 k-points, bands at 246 k-points): 6.8 min on 16 vCPUs (AMD EPYC).", "Together these used 3.1 vCPU-hours."]}}